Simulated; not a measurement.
{"formula": "CrCo2Ir", "space_group": "Ama2", "property": "Mössbauer parameters", "of": {"nucleus": "193Ir"}, "method": {"name": "r²SCAN", "program": "dft", "known_error": "These runs use the DFT code's usual PAW data, as the ground state did."}, "notes": ["The hyperfine field rests on the calculated magnetic order, leaves out its orbital and dipolar parts, which can be as large, and isn't given as a value. It has hardly been tested at this nucleus, and may be several times off.", "Spin–orbit coupling is left out, which can move the gradients at and beside Ir. In our tests it moved some heavy elements' by next to nothing, and Bi's in Bi₂Se₃ by over half.", "The gradients are those of the magnetic state, whose order, uneven filling of the orbitals or slight distortion can give a site a gradient or an asymmetry that the structure's symmetry forbids.", "The remaining notes are on the crystal's structure and ground state.", "r²SCAN puts the magnetic metals Cr, Fe and Co too low in energy beside many of their compounds, so one that has been made can seem unstable, most of all where that element is among its competing phases.", "r²SCAN can give a metal moments that are too large, or that the real one lacks, and can choose the wrong order."], "values": {"sites": {"Ir": {"isomer_shift_mm_per_s": 1.37, "quadrupole_splitting_mm_per_s": -1.73, "Vzz_1e21_V_per_m2": -10.4, "asymmetry": 0.71, "Vzz_axis": "along a", "contact_hyperfine_field_T": null}}}, "structure": {"cell": {"a": 4.2, "b": 8.987, "c": 5.193}, "sites": [["Cr", "4b", 0.25, 0.1665, 0], ["Co", "4b", 0.25, 0.1616, 0.4921], ["Co", "4b", 0.25, 0.4194, 0.7549], ["Ir", "4b", 0.25, 0.4114, 0.2457]], "relaxed_in": "r²SCAN", "starting_structure": "a calculated one from the Open Quantum Materials Database"}, "ground_state": {"method": "r²SCAN", "program": "dft", "energy_above_hull_meV_per_atom": 103, "magnetic_order": "ferrimagnetic"}, "notes_on_the_results": {"notes": ["The parameters are for atoms at rest. Velocities are for the γ ray of 73 keV. The splitting has the sign of eQVzz, for the ground level's tabulated quadrupole moment Q of +751 mb (Stone, IAEA, INDC(NDS)-0833, 2021).", "At Ir the calculation gives a contact hyperfine field of +48.9 T, counted as positive along the crystal's net spin moment.", "By Löwdin's projections in the DFT code, Ir's d orbitals hold 7.99 electrons, and dxy + dx²−y² − (dxz + dyz)/2 − dz² is +0.03, with z along the axis of Vzz. These counts move charge from anions to cations, so they compare only between sites with like neighbours, and to about 0.03 electron. A positive imbalance makes Vzz more positive, but uneven p orbitals, which aren't counted, often outweigh it.", "The isomer shift is against Ir metal, from the density at the nucleus by a straight line that is fitted to the measured shifts of 7 sites. So few sites make the known error itself unsure, and five of them are complex ions, which we calculated in salts of our own choice."]}, "run_times": {"this_property": ["r²SCAN single point with electric field gradients (8 atoms, 4,000 k-points, spin-polarised): 1.7 min on 16 vCPUs (Intel Xeon).", "r²SCAN single point with electric field gradients on a coarser k-mesh as a check (8 atoms, 1,872 k-points, spin-polarised): 2.2 min on 16 vCPUs (Intel Xeon).", "r²SCAN single point (8 atoms, 864 k-points, spin-polarised): 70 s on 16 vCPUs (AMD EPYC).", "Together these used 82 vCPU-minutes."]}}